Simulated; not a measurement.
{"formula": "Eu2ZnVO2S2", "space_group": "P3m1", "property": "magnetic ground state among collinear orders", "method": {"name": "r²SCAN", "program": "dft", "known_error": "On metals of V to Ni other than oxides and halides in our tests, it told rightly whether a magnet has a net moment or is an antiferromagnet in 82 of 96, made strong magnets' net moments 14% too large on average, and gave moments to 13 of 22 that have no magnetic order. Its competing phases and elements may have used any of our builds. Put on one zero, their energies agreed within 0.13 meV per atom in nine of ten, but about one magnetic run in fifty ended in another state."}, "notes": ["The moments are spins alone, and a site's is that within a sphere whose radius is about 0.4 of its atom's shortest bond.", "A label such as Eu1 counts that element's sites, in the structure's order.", "r²SCAN can make the volume of a compound of divalent Eu 5% too small.", "Plain r²SCAN's moments in the antiferromagnetic metals that we tested were about right where the measured ones are large, but 1 to 2 μB too high where those are about 2 μB or less. Plain r²SCAN also gives moments, small or large, to many metals that have no magnetic order."], "caution": "Some of these results are doubtful; see the notes after them.", "values": {"magnetic_order": "antiferromagnetic", "kind_of_order_is_decided_in_this_method": false, "net_moment_μB_per_formula_unit": 0.0, "site_moments_μB": {"Eu1": [6.53, -6.53], "Eu2": [6.57, -6.57], "V": [1.84, -1.84], "O1": [0.06, -0.06], "O2": [0.06, -0.06]}, "list_of_orders": [{"order": "the ground state's order (spins opposed in all of the Eu1–Eu2 pairs at 6.15 Å, none at 6.24 Å and none of the Eu2–V pairs at 3.49 Å)", "energy_meV_per_magnetic_atom": -7.4}, {"order": "spins opposed in all of the Eu1–Eu2 pairs at 6.15 Å, all at 6.24 Å and none of the Eu2–V pairs at 3.49 Å", "energy_meV_per_magnetic_atom": -7.0}, {"order": "Eu opposed to V (spins opposed in none of the Eu1–Eu2 pairs at 6.15 Å, none at 6.24 Å and all of the Eu2–V pairs at 3.49 Å)", "energy_meV_per_magnetic_atom": -1.6}, {"order": "parallel spins", "energy_meV_per_magnetic_atom": 0}]}, "structure": {"cell": {"a": 3.823, "c": 11.668}, "sites": [["Eu", "1a", 0, 0, 0], ["Eu", "1b", "1/3", "2/3", 0.5039], ["Zn", "1c", "2/3", "1/3", 0.2388], ["V", "1c", "2/3", "1/3", 0.7357], ["O", "1c", "2/3", "1/3", 0.0771], ["O", "1c", "2/3", "1/3", 0.571], ["S", "1a", 0, 0, 0.3164], ["S", "1b", "1/3", "2/3", 0.8272]], "relaxed_in": "r²SCAN", "starting_structure": "a calculated one from the Open Quantum Materials Database"}, "ground_state": {"method": "r²SCAN", "program": "dft", "energy_above_hull_meV_per_atom": 222}, "notes_on_the_results": {"notes": ["By their coarse meshes of k-points, the list's energies can be several meV off.", "The magnetic order is undecided, since the lowest states are too close to rank with confidence. One of them has a net moment of 3.1 μB per formula unit, and the values are for another. V spins are parallel out to 11.47 Å, and opposed in all of the V–V pairs at 11.67 Å and in all at 12.28 Å. Eu spins are parallel out to 3.82 Å, and opposed in all of the Eu1–Eu2 pairs at 6.19 Å and in none at 6.28 Å. The spins form (001) layers 2.7 to 5.9 Å apart, three up and three down.", "This is the lowest state found from 17 collinear starts. The list's distances and energies, per Eu or V atom, are from rougher runs with fewer k-points, on the structure relaxed from parallel spins. With the two compared states relaxed and with the full k-points, this state lies 14.1 meV per Eu or V atom below parallel spins. The list leaves out further states, from −1.1 up.", "The V ions lie on a symmetry axis and, by a rough count from the net moment, may have their d level partly filled, and no run started from a Jahn–Teller distortion that alternates from ion to ion. So r²SCAN could have missed a gap that needs such a distortion, or an order of the orbitals or charges.", "r²SCAN puts europium's filled 4f states too high, which often closes a gap. In that functional the crystal's electrons nearly fill whole bands, so the real one may well be a semiconductor."]}}